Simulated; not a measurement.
{"formula": "Cu3TaSe2S2", "space_group": "Cmm2", "property": "orbital make-up of the electronic states", "method": {"name": "r²SCAN, with Löwdin's projections of the states", "program": "our DFT code", "known_error": "In our tests on 61 crystals, our DFT code and VASP agreed within 0.05 eV on a centre and 1 point on a share nine times in ten, but another choice of orbitals often changes a share by 10 to 60% of itself, and typically moves a centre by 0.1 eV, or by 0.3 for an early metal's d and 0.7 for a metal's p."}, "notes": ["Our DFT code projects the states on free atoms' orbitals, made orthogonal by Löwdin's method, and our own script averages over energy, so counts and shares are approximate.", "A shell's centre is the mean energy of the middle 80% of its filled states, over all its element's atoms, and its marks are the means around their 10% and 90% points. Its count includes its share of the bonds, so a formally empty shell has one too.", "Energies are from the valence-band top, and states are counted down to −12 eV, or −17 for Ta 5d, Se 4p and S 3p. A shell may have gaps between its marks, so its centre is a mean and needn't be a level. Weight in a distant band can pull a mark far out, and the centre too.", "The shares of the highest filled and the lowest empty state are means over any states that are degenerate with them. Those within 0.3 eV can differ, since a flatter band nearby can outweigh that state.", "The rest of the states lies in shells that aren't named, such as most elements' outer s, or in no orbital, as between the atoms. Most metals' empty p shells aren't projected on, so their neighbours' counts and shares take in part of that weight.", "These states are calculated without spin–orbit coupling, which would split Se 4p and Ta 5d.", "The remaining notes are on the crystal's structure and ground state.", "r²SCAN puts Cu's and Ag's filled d levels too high, so such a compound's gap is typically 0.6 to 1.1 eV too narrow, and can close."], "values": {"filled_shells": {"Cu 3d": {"electrons_per_atom": 9.7, "centre_eV": -2.15, "lower_mark_eV": -3.9, "upper_mark_eV": -1.0}, "Ta 5d": {"electrons_per_atom": 4.0, "centre_eV": null, "lower_mark_eV": null, "upper_mark_eV": -1.2}, "Se 4p": {"electrons_per_atom": 4.6, "centre_eV": -3.19, "lower_mark_eV": -5.1, "upper_mark_eV": -0.7}, "S 3p": {"electrons_per_atom": 4.6, "centre_eV": -3.79, "lower_mark_eV": -5.5, "upper_mark_eV": -0.9}}, "shares_within_0.3_eV_of_the_valence_band_top_percent": {"Cu 3d": 42, "Se 4p": 30, "S 3p": 24, "Ta 5d": 1, "the rest": 3}, "shares_within_0.3_eV_of_the_conduction_band_bottom_percent": {"Ta 5d": 47, "Se 4p": 14, "S 3p": 11, "Cu 3d": 8, "the rest": 20}, "shares_of_the_highest_filled_state_percent": {"Se 4p": 45, "Cu 3d": 39, "S 3p": 14, "the rest": 2}, "shares_of_the_lowest_empty_state_percent": {"Ta 5d": 50, "Se 4p": 14, "S 3p": 11, "Cu 3d": 10, "the rest": 15}}, "structure": {"cell": {"a": 7.772, "b": 8.015, "c": 5.574}, "sites": [["Cu", "2a", 0, 0, 0], ["Cu", "4c", 0.25, 0.25, 0.4826], ["Ta", "2a", 0, 0, 0.4961], ["Se", "4d", 0.258, 0, 0.7446], ["S", "4e", 0, 0.2335, 0.2534]], "relaxed_in": "r²SCAN", "starting_structure": "a calculated one from the Materials Project"}, "ground_state": {"method": "r²SCAN", "program": "our DFT code", "energy_above_hull_meV_per_atom": 0, "magnetic_order": "none"}, "notes_on_the_results": {"notes": ["Part of Ta 5d lies far down, among the s bands, which pull its lower mark down to −8.9 eV, and can pull its centre too, which comes out at −3.52 eV, so neither is given as a value."]}, "run_times": {"this_property": ["Our DFT code, r²SCAN single point with density of states (8 atoms, 5×5×5 k-mesh, 10×10×10 k-mesh for the density of states): 23 s on 16 vCPUs (AMD EPYC)."]}}